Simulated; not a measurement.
{"material": "amorphous Sn₀.₆Hf₀.₄O₂ on Si", "family": "amorphous insulators on silicon, germanium and other cubic channels", "design": {"channel": "Si", "host": "Sn", "guest": "Hf", "share": 0.4, "nitrogen": 0}, "what": "one periodic stack of amorphous Sn₀.₆Hf₀.₄O₂ and Si(001), with two interfaces", "formula": "Hf16Sn24O96Si88", "method": "A stack is periodic, with two abrupt interfaces on Si(001), and has no native oxide, interlayer, hydrogen or fixed charge. The insulator has just enough extra anions to take the electrons of the faces' cut bonds. The insulator was melted and quenched between the faces by the learned potential PET-MAD, with every mass set to 25 u, under restraints that keep the channel whole, its back bonds free of anions, the anions apart and the film unpolarised. Then r²SCAN relaxed it for up to about eight steps at one k-point, with the channel's inner planes held, and lined up the two sides by the potentials at their atoms. The insulator's edges are medians over 6 cells of the glass alone, which PET-MAD quenched and r²SCAN relaxed. They are from PBE0 with 1/ε∞ of exact exchange, in one snapshot of PET-MAD's zero-point and 300 K vibrations. The channel's edges are HSE06's at r²SCAN's lattice, with the valence edge raised as spin–orbit coupling raises r²SCAN's. The code is our DFT code, but for the channel's lattice and spin–orbit shift and the glass's ε∞, which are VASP's.", "check_against_measurements": {"summary": "This method failed its check, against internal photoemission from one group on 12 channels and photoemission from seven groups on silicon. Between channels, a change in the insulator's conduction edge over the channel's valence edge was 0.68 eV off (root mean square), where 0.5 was allowed and predicting no change gives 0.70. A change of insulator was 0.69 eV off for electrons, against 0.64, and 0.87 for holes, against 0.92. Without silica, both were about twice as far off as predicting no change. Against internal photoemission, the conduction edges of insulators other than silica lay 0.5 eV too low on silicon, on average, and 0.5 eV too high on germanium. Barriers for holes were 0.7 eV too high on average, and Al₂O₃'s and HfO₂'s on silicon 0.9 to 2.3 eV too high. Nine of the alloy channels weren't compared, SiGe among them. The channel's gap, which the barrier for electrons subtracts, is unchecked, as are the density, the permittivity and the bonds.", "properties": {}}, "caveats": ["The potential feels no long-range field, and it sets where the ions near the interface end up, and so the interface's dipole. Melting eight pairs again in r²SCAN moved their mean barriers by up to 0.7 eV, and the standard errors leave that out.", "A stack has a gap if r²SCAN gives it over 0.3 eV at its one k-point. The others are averaged in, and the mean is unsound if they are the majority.", "By our own rule, a cell is partly crystallised if its cations' strongest Bragg peak is over half a perfect crystal's. Glassy ones have 0.15 to 0.4 of it, and some lie between.", "The hybrid's gaps of these glasses can miss those of real films by about 2 eV either way. Silica's is 9.9 eV against a measured 8.9 (Afanas'ev and Stesmans, 2000)."], "this_stack": {"electron_barrier_ev": -0.312, "hole_barrier_ev": 3.35, "r2scan_gap_at_one_k_point_ev": 0.451}, "mean_of_all_stacks": {"electron_barrier_ev": null, "hole_barrier_ev": null, "percent_with_a_gap": 40.0}, "partly_crystallised": false, "strongest_bragg_peak_of_the_cations": 0.372, "mean_atom_of_the_channel_faces": {"bonds_to_insulator_anions": 2.125, "bonds_to_insulator_cations": 0.0, "bonds_along_the_face": 0.0, "share_with_under_four_bonds": 0.0}, "largest_force_left_ev_angstrom": 0.161, "quench_ps": 13.8, "structure_from_learned_potential": {"lattice_angstrom": [[10.88, 0.0, 0.0], [0.0, 10.88, 0.0], [0.0, 0.0, 32.003]], "sites_fractional": [["Si", 0.0256, 0.0403, 0.4276], ["Si", 0.2321, 0.2497, 0.4309], ["Si", 0.0166, 0.5268, 0.4239], ["Si", 0.2251, 0.733, 0.4252], ["Si", 0.5269, 0.0837, 0.447], ["Si", 0.7391, 0.2438, 0.4274], ["Si", 0.5196, 0.5385, 0.4291], ["Si", 0.7306, 0.7466, 0.4312], ["Si", 0.1289, 0.3834, 0.3826], ["Si", 0.3835, 0.1327, 0.3897], ["Si", 0.1244, 0.8853, 0.3852], ["Si", 0.3751, 0.6315, 0.3831], ["Si", 0.6232, 0.3849, 0.3865], ["Si", 0.8855, 0.1434, 0.3834], ["Si", 0.6454, 0.8681, 0.3782], ["Si", 0.869, 0.6372, 0.3835], ["Si", 0.007, 0.2593, 0.3392], ["Si", 0.2583, 0.0048, 0.3434], ["Si", 0.0009, 0.7573, 0.3413], ["Si", 0.2555, 0.5034, 0.3399], ["Si", 0.5013, 0.2548, 0.3427], ["Si", 0.7604, 0.0105, 0.3408], ["Si", 0.5011, 0.7544, 0.3402], ["Si", 0.7508, 0.5022, 0.3415], ["Si", 0.125, 0.125, 0.2975], ["Si", 0.375, 0.375, 0.2975], ["Si", 0.125, 0.625, 0.2975], ["Si", 0.375, 0.875, 0.2975], ["Si", 0.625, 0.125, 0.2975], ["Si", 0.875, 0.375, 0.2975], ["Si", 0.625, 0.625, 0.2975], ["Si", 0.875, 0.875, 0.2975], ["Si", 0.0, 0.0, 0.255], ["Si", 0.25, 0.25, 0.255], ["Si", 0.0, 0.5, 0.255], ["Si", 0.25, 0.75, 0.255], ["Si", 0.5, 0.0, 0.255], ["Si", 0.75, 0.25, 0.255], ["Si", 0.5, 0.5, 0.255], ["Si", 0.75, 0.75, 0.255], ["Si", 0.125, 0.375, 0.2125], ["Si", 0.375, 0.125, 0.2125], ["Si", 0.125, 0.875, 0.2125], ["Si", 0.375, 0.625, 0.2125], ["Si", 0.625, 0.375, 0.2125], ["Si", 0.875, 0.125, 0.2125], ["Si", 0.625, 0.875, 0.2125], ["Si", 0.875, 0.625, 0.2125], ["Si", 0.0, 0.25, 0.17], ["Si", 0.25, 0.0, 0.17], ["Si", 0.0, 0.75, 0.17], ["Si", 0.25, 0.5, 0.17], ["Si", 0.5, 0.25, 0.17], ["Si", 0.75, 0.0, 0.17], ["Si", 0.5, 0.75, 0.17], ["Si", 0.75, 0.5, 0.17], ["Si", 0.125, 0.125, 0.1275], ["Si", 0.375, 0.375, 0.1275], ["Si", 0.125, 0.625, 0.1275], ["Si", 0.375, 0.875, 0.1275], ["Si", 0.625, 0.125, 0.1275], ["Si", 0.875, 0.375, 0.1275], ["Si", 0.625, 0.625, 0.1275], ["Si", 0.875, 0.875, 0.1275], ["Si", 0.0038, 0.9969, 0.0842], ["Si", 0.2515, 0.2499, 0.0828], ["Si", 0.9957, 0.5041, 0.0853], ["Si", 0.2539, 0.744, 0.0871], ["Si", 0.5024, 0.9994, 0.0853], ["Si", 0.7562, 0.2431, 0.0837], ["Si", 0.5038, 0.4938, 0.0836], ["Si", 0.7493, 0.7459, 0.0844], ["Si", 0.1203, 0.3825, 0.0439], ["Si", 0.3824, 0.1226, 0.0407], ["Si", 0.1379, 0.8719, 0.0451], ["Si", 0.3712, 0.6173, 0.044], ["Si", 0.6248, 0.3606, 0.0406], ["Si", 0.8812, 0.1151, 0.0394], ["Si", 0.6272, 0.873, 0.043], ["Si", 0.8615, 0.6137, 0.0389], ["Si", 0.9932, 0.2647, 0.0006], ["Si", 0.2822, 0.9705, 0.0021], ["Si", 0.0543, 0.7592, 0.991], ["Si", 0.2243, 0.5216, 0.9997], ["Si", 0.5316, 0.2118, 0.9965], ["Si", 0.739, 0.0005, 0.9966], ["Si", 0.4802, 0.7612, 0.0053], ["Si", 0.7685, 0.4561, 0.9981], ["Sn", 0.8496, 0.4399, 0.5121], ["Sn", 0.4209, 0.6292, 0.6156], ["Hf", 0.0708, 0.0593, 0.9256], ["O", 0.0867, 0.7461, 0.6943], ["Sn", 0.9208, 0.3982, 0.6697], ["O", 0.2369, 0.3525, 0.5625], ["O", 0.67, 0.1072, 0.4306], ["O", 0.4962, 0.4646, 0.7204], ["O", 0.9283, 0.8387, 0.5488], ["O", 0.7347, 0.4904, 0.9479], ["O", 0.5024, 0.1495, 0.8512], ["O", 0.5031, 0.0891, 0.5567], ["O", 0.21, 0.5609, 0.5186], ["Hf", 0.7018, 0.3605, 0.8195], ["Hf", 0.1667, 0.5825, 0.6696], ["Hf", 0.4383, 0.2262, 0.7888], ["Sn", 0.1697, 0.3841, 0.9105], ["O", 0.5069, 0.2052, 0.4754], ["O", 0.0759, 0.2626, 0.7633], ["O", 0.1413, 0.639, 0.9834], ["Sn", 0.6133, 0.609, 0.9196], ["O", 0.6208, 0.2656, 0.766], ["Sn", 0.3415, 0.1889, 0.5721], ["O", 0.0007, 0.0787, 0.8072], ["Sn", 0.7627, 0.683, 0.7928], ["O", 0.232, 0.5969, 0.7338], ["O", 0.0302, 0.494, 0.7128], ["O", 0.2288, 0.5831, 0.6099], ["Sn", 0.1002, 0.9478, 0.5675], ["O", 0.4259, 0.6031, 0.5524], ["O", 0.2651, 0.4359, 0.9611], ["O", 0.7297, 0.967, 0.849], ["O", 0.9177, 0.7043, 0.002], ["O", 0.2708, 0.3186, 0.4726], ["Hf", 0.4973, 0.304, 0.8914], ["Sn", 0.6122, 0.2272, 0.5262], ["Sn", 0.5904, 0.1189, 0.7182], ["O", 0.9477, 0.5743, 0.5496], ["O", 0.7345, 0.5779, 0.5111], ["O", 0.0005, 0.4606, 0.9178], ["O", 0.333, 0.6813, 0.6732], ["O", 0.9581, 0.4562, 0.4624], ["Sn", 0.6721, 0.4014, 0.7217], ["O", 0.1908, 0.8203, 0.7831], ["O", 0.956, 0.9583, 0.8855], ["O", 0.638, 0.109, 0.9857], ["O", 0.0721, 0.228, 0.9586], ["O", 0.4314, 0.8188, 0.6123], ["Sn", 0.8673, 0.085, 0.8509], ["O", 0.4585, 0.4982, 0.4721], ["O", 0.8388, 0.4552, 0.8534], ["O", 0.6198, 0.648, 0.4379], ["O", 0.7281, 0.6489, 0.6045], ["Hf", 0.0775, 0.6966, 0.7611], ["Sn", 0.5025, 0.9089, 0.5355], ["O", 0.9558, 0.0009, 0.4692], ["O", 0.9848, 0.3426, 0.5459], ["O", 0.8153, 0.2162, 0.8092], ["O", 0.9693, 0.0666, 0.5533], ["O", 0.4641, 0.3217, 0.5479], ["O", 0.4233, 0.8745, 0.8285], ["O", 0.0297, 0.8473, 0.9508], ["O", 0.7313, 0.7325, 0.7286], ["O", 0.1333, 0.1388, 0.4401], ["Sn", 0.7309, 0.6843, 0.664], ["O", 0.7576, 0.2974, 0.4751], ["O", 0.9015, 0.2546, 0.6329], ["O", 0.1736, 0.7869, 0.5615], ["O", 0.3191, 0.3281, 0.8781], ["O", 0.8464, 0.8279, 0.6621], ["Sn", 0.1043, 0.4913, 0.5691], ["Sn", 0.3067, 0.7276, 0.5263], ["O", 0.6106, 0.2705, 0.6807], ["O", 0.7178, 0.4914, 0.7754], ["O", 0.447, 0.8073, 0.7386], ["Sn", 0.8748, 0.8154, 0.9133], ["O", 0.685, 0.3062, 0.8847], ["O", 0.4131, 0.6013, 0.7948], ["O", 0.3847, 0.8666, 0.9881], ["O", 0.941, 0.8237, 0.7602], ["O", 0.6838, 0.8567, 0.5422], ["O", 0.0324, 0.4909, 0.6314], ["Hf", 0.4171, 0.3294, 0.6704], ["O", 0.2503, 0.405, 0.6901], ["O", 0.4626, 0.4627, 0.6333], ["O", 0.2901, 0.9475, 0.7043], ["O", 0.5809, 0.9731, 0.6821], ["O", 0.9603, 0.6908, 0.8801], ["O", 0.2017, 0.5444, 0.8771], ["O", 0.5381, 0.6768, 0.9692], ["Hf", 0.9186, 0.1602, 0.7526], ["O", 0.5095, 0.372, 0.8267], ["O", 0.2924, 0.3459, 0.7928], ["Hf", 0.8348, 0.955, 0.5137], ["O", 0.7408, 0.3361, 0.5553], ["O", 0.7604, 0.0564, 0.7387], ["Hf", 0.3302, 0.4936, 0.8333], ["O", 0.118, 0.6318, 0.436], ["Hf", 0.8305, 0.8906, 0.7188], ["O", 0.1631, 0.1128, 0.8796], ["Sn", 0.8503, 0.3595, 0.9088], ["O", 0.7907, 0.8151, 0.4696], ["Hf", 0.7966, 0.6986, 0.5517], ["Sn", 0.4429, 0.8557, 0.674], ["O", 0.2437, 0.0519, 0.5503], ["Sn", 0.1462, 0.1915, 0.8223], ["O", 0.2871, 0.0993, 0.7964], ["Hf", 0.882, 0.2168, 0.5734], ["O", 0.7699, 0.5047, 0.6795], ["O", 0.5507, 0.6908, 0.6715], ["O", 0.7086, 0.746, 0.9006], ["O", 0.8705, 0.347, 0.9824], ["O", 0.5145, 0.0419, 0.7738], ["Sn", 0.5605, 0.9847, 0.8324], ["O", 0.419, 0.2093, 0.7257], ["O", 0.8479, 0.3054, 0.7206], ["O", 0.5263, 0.9589, 0.4731], ["O", 0.0997, 0.9821, 0.6277], ["O", 0.9039, 0.1817, 0.9032], ["O", 0.0773, 0.3363, 0.8538], ["Sn", 0.119, 0.9258, 0.6833], ["Hf", 0.3347, 0.9207, 0.7747], ["Sn", 0.3477, 0.4328, 0.516], ["O", 0.7959, 0.9368, 0.9559], ["O", 0.4959, 0.5017, 0.8931], ["O", 0.9891, 0.0253, 0.7131], ["Sn", 0.421, 0.627, 0.7322], ["O", 0.1525, 0.535, 0.8009], ["O", 0.3643, 0.2003, 0.6324], ["O", 0.2143, 0.0175, 0.961], ["O", 0.7509, 0.1081, 0.5374], ["O", 0.2853, 0.7837, 0.4677], ["Hf", 0.1705, 0.4165, 0.748], ["O", 0.9429, 0.6126, 0.7961], ["O", 0.4892, 0.2644, 0.9518], ["Hf", 0.0166, 0.5443, 0.851]]}, "structure_after_r2scan": {"lattice_angstrom": [[10.88, 0.0, 0.0], [0.0, 10.88, 0.0], [0.0, 0.0, 32.003]], "sites_fractional": [["Si", 0.0207, 0.0383, 0.4256], ["Si", 0.2276, 0.2454, 0.429], ["Si", 0.016, 0.5231, 0.4228], ["Si", 0.2235, 0.7294, 0.4239], ["Si", 0.523, 0.0817, 0.4442], ["Si", 0.7374, 0.2414, 0.4249], ["Si", 0.5161, 0.5362, 0.4278], ["Si", 0.7274, 0.7441, 0.43], ["Si", 0.1279, 0.3817, 0.3813], ["Si", 0.3799, 0.1293, 0.3878], ["Si", 0.1216, 0.8829, 0.3856], ["Si", 0.3736, 0.6303, 0.3826], ["Si", 0.6209, 0.384, 0.3863], ["Si", 0.8844, 0.1426, 0.382], ["Si", 0.6408, 0.8725, 0.379], ["Si", 0.8681, 0.6353, 0.383], ["Si", 0.0064, 0.2581, 0.3383], ["Si", 0.2546, 0.0015, 0.3429], ["Si", 0.0002, 0.7559, 0.3411], ["Si", 0.255, 0.5027, 0.3394], ["Si", 0.5004, 0.2538, 0.3423], ["Si", 0.7592, 0.0092, 0.3405], ["Si", 0.5007, 0.7539, 0.3402], ["Si", 0.7491, 0.501, 0.3413], ["Si", 0.125, 0.125, 0.2975], ["Si", 0.375, 0.375, 0.2975], ["Si", 0.125, 0.625, 0.2975], ["Si", 0.375, 0.875, 0.2975], ["Si", 0.625, 0.125, 0.2975], ["Si", 0.875, 0.375, 0.2975], ["Si", 0.625, 0.625, 0.2975], ["Si", 0.875, 0.875, 0.2975], ["Si", 0.0, 0.0, 0.255], ["Si", 0.25, 0.25, 0.255], ["Si", 0.0, 0.5, 0.255], ["Si", 0.25, 0.75, 0.255], ["Si", 0.5, 0.0, 0.255], ["Si", 0.75, 0.25, 0.255], ["Si", 0.5, 0.5, 0.255], ["Si", 0.75, 0.75, 0.255], ["Si", 0.125, 0.375, 0.2125], ["Si", 0.375, 0.125, 0.2125], ["Si", 0.125, 0.875, 0.2125], ["Si", 0.375, 0.625, 0.2125], ["Si", 0.625, 0.375, 0.2125], ["Si", 0.875, 0.125, 0.2125], ["Si", 0.625, 0.875, 0.2125], ["Si", 0.875, 0.625, 0.2125], ["Si", 0.0, 0.25, 0.17], ["Si", 0.25, 0.0, 0.17], ["Si", 0.0, 0.75, 0.17], ["Si", 0.25, 0.5, 0.17], ["Si", 0.5, 0.25, 0.17], ["Si", 0.75, 0.0, 0.17], ["Si", 0.5, 0.75, 0.17], ["Si", 0.75, 0.5, 0.17], ["Si", 0.125, 0.125, 0.1275], ["Si", 0.375, 0.375, 0.1275], ["Si", 0.125, 0.625, 0.1275], ["Si", 0.375, 0.875, 0.1275], ["Si", 0.625, 0.125, 0.1275], ["Si", 0.875, 0.375, 0.1275], ["Si", 0.625, 0.625, 0.1275], ["Si", 0.875, 0.875, 0.1275], ["Si", 0.003, 0.9963, 0.0842], ["Si", 0.2501, 0.2504, 0.0828], ["Si", 0.9948, 0.5047, 0.0846], ["Si", 0.2538, 0.7423, 0.0867], ["Si", 0.5001, 0.0003, 0.0856], ["Si", 0.7566, 0.2426, 0.0835], ["Si", 0.5019, 0.4946, 0.0836], ["Si", 0.7485, 0.7461, 0.0841], ["Si", 0.1174, 0.3807, 0.0429], ["Si", 0.3761, 0.1196, 0.0406], ["Si", 0.1329, 0.8679, 0.0454], ["Si", 0.3689, 0.6145, 0.0424], ["Si", 0.6193, 0.357, 0.0411], ["Si", 0.8791, 0.1106, 0.0382], ["Si", 0.6214, 0.8714, 0.0436], ["Si", 0.8584, 0.6129, 0.0383], ["Si", 0.9888, 0.2628, 0.9998], ["Si", 0.2741, 0.9684, 0.0022], ["Si", 0.05, 0.756, 0.9909], ["Si", 0.2194, 0.5197, 0.9986], ["Si", 0.5269, 0.2068, 0.9977], ["Si", 0.7313, 0.9969, 0.9973], ["Si", 0.4736, 0.7636, 0.005], ["Si", 0.7629, 0.4521, 0.9994], ["Sn", 0.8473, 0.4313, 0.5095], ["Sn", 0.4036, 0.6272, 0.6157], ["Hf", 0.055, 0.0479, 0.927], ["O", 0.0714, 0.7342, 0.6939], ["Sn", 0.9041, 0.3901, 0.6684], ["O", 0.2305, 0.3484, 0.561], ["O", 0.6655, 0.1064, 0.428], ["O", 0.4865, 0.4677, 0.7197], ["O", 0.9242, 0.8357, 0.5468], ["O", 0.723, 0.4828, 0.9487], ["O", 0.4806, 0.1441, 0.851], ["O", 0.4953, 0.0872, 0.5543], ["O", 0.2078, 0.5569, 0.5183], ["Hf", 0.6832, 0.3532, 0.8205], ["Hf", 0.1527, 0.5701, 0.6701], ["Hf", 0.4196, 0.2205, 0.7896], ["Sn", 0.1513, 0.3716, 0.9123], ["O", 0.5025, 0.2034, 0.4729], ["O", 0.0568, 0.2485, 0.764], ["O", 0.139, 0.6386, 0.9815], ["Sn", 0.6034, 0.6028, 0.9204], ["O", 0.6018, 0.2611, 0.7665], ["Sn", 0.3357, 0.1871, 0.5709], ["O", 0.9753, 0.0653, 0.8078], ["Sn", 0.7443, 0.6775, 0.7901], ["O", 0.2088, 0.5875, 0.7357], ["O", 0.0116, 0.4842, 0.7122], ["O", 0.2133, 0.5805, 0.6104], ["Sn", 0.0912, 0.9436, 0.5672], ["O", 0.4216, 0.6069, 0.5535], ["O", 0.2555, 0.4338, 0.959], ["O", 0.7055, 0.9611, 0.8474], ["O", 0.9119, 0.6981, 0.9987], ["O", 0.2659, 0.3149, 0.4709], ["Hf", 0.4802, 0.2992, 0.8936], ["Sn", 0.6057, 0.2253, 0.5236], ["Sn", 0.5681, 0.1145, 0.7187], ["O", 0.9487, 0.5696, 0.5451], ["O", 0.7327, 0.5684, 0.5082], ["O", 0.9825, 0.4501, 0.9165], ["O", 0.3272, 0.6577, 0.6767], ["O", 0.9595, 0.4473, 0.4609], ["Sn", 0.6583, 0.3961, 0.7221], ["O", 0.1681, 0.8131, 0.7824], ["O", 0.9345, 0.9501, 0.8862], ["O", 0.6337, 0.1067, 0.9843], ["O", 0.0634, 0.2283, 0.9556], ["O", 0.3736, 0.8191, 0.6158], ["Sn", 0.844, 0.0763, 0.8528], ["O", 0.4557, 0.4986, 0.4718], ["O", 0.8204, 0.4463, 0.8547], ["O", 0.6167, 0.6456, 0.4366], ["O", 0.7513, 0.634, 0.6019], ["Hf", 0.0554, 0.6878, 0.7613], ["Sn", 0.5003, 0.9078, 0.5325], ["O", 0.9461, 0.9994, 0.4667], ["O", 0.9773, 0.3359, 0.546], ["O", 0.7953, 0.2076, 0.8098], ["O", 0.9605, 0.0625, 0.552], ["O", 0.4574, 0.3191, 0.5458], ["O", 0.4002, 0.8668, 0.8277], ["O", 0.023, 0.847, 0.951], ["O", 0.7066, 0.7203, 0.7238], ["O", 0.1293, 0.1353, 0.4391], ["Sn", 0.7217, 0.6762, 0.6596], ["O", 0.7547, 0.2927, 0.4732], ["O", 0.8844, 0.2464, 0.6324], ["O", 0.1635, 0.7852, 0.5564], ["O", 0.3019, 0.32, 0.8789], ["O", 0.8284, 0.8286, 0.6603], ["Sn", 0.0981, 0.4853, 0.5676], ["Sn", 0.303, 0.7258, 0.5251], ["O", 0.5927, 0.2662, 0.6815], ["O", 0.705, 0.4842, 0.7758], ["O", 0.4288, 0.7958, 0.7383], ["Sn", 0.8638, 0.8051, 0.916], ["O", 0.6679, 0.2943, 0.8845], ["O", 0.3911, 0.5966, 0.7984], ["O", 0.3774, 0.8668, 0.9865], ["O", 0.9128, 0.8078, 0.7566], ["O", 0.6778, 0.8511, 0.5416], ["O", 0.0228, 0.4782, 0.6311], ["Hf", 0.4021, 0.3267, 0.6701], ["O", 0.2348, 0.3971, 0.692], ["O", 0.4433, 0.4573, 0.6322], ["O", 0.2658, 0.9362, 0.7057], ["O", 0.5581, 0.9662, 0.6838], ["O", 0.9533, 0.685, 0.882], ["O", 0.1814, 0.5325, 0.8779], ["O", 0.5369, 0.6866, 0.9677], ["Hf", 0.8967, 0.1507, 0.7532], ["O", 0.4913, 0.366, 0.8276], ["O", 0.2783, 0.3424, 0.7909], ["Hf", 0.8297, 0.9525, 0.5118], ["O", 0.7336, 0.3314, 0.5533], ["O", 0.7381, 0.052, 0.7376], ["Hf", 0.3069, 0.4816, 0.8346], ["O", 0.1178, 0.627, 0.4356], ["Hf", 0.8013, 0.8839, 0.7168], ["O", 0.1453, 0.0939, 0.8793], ["Sn", 0.8303, 0.3508, 0.9106], ["O", 0.7873, 0.8039, 0.4708], ["Hf", 0.7965, 0.6928, 0.5472], ["Sn", 0.4226, 0.846, 0.6745], ["O", 0.2326, 0.0517, 0.5519], ["Sn", 0.1222, 0.1735, 0.8235], ["O", 0.2654, 0.0923, 0.7956], ["Hf", 0.8712, 0.2108, 0.5723], ["O", 0.7535, 0.4962, 0.6783], ["O", 0.5442, 0.702, 0.6557], ["O", 0.704, 0.7306, 0.8974], ["O", 0.8632, 0.3426, 0.9819], ["O", 0.4935, 0.035, 0.774], ["Sn", 0.5353, 0.9785, 0.8333], ["O", 0.4003, 0.204, 0.7261], ["O", 0.8317, 0.2977, 0.7203], ["O", 0.5267, 0.9584, 0.4717], ["O", 0.0792, 0.9733, 0.6279], ["O", 0.8854, 0.1743, 0.9041], ["O", 0.0643, 0.3225, 0.8539], ["Sn", 0.0952, 0.915, 0.6832], ["Hf", 0.3123, 0.9137, 0.774], ["Sn", 0.3415, 0.4286, 0.5134], ["O", 0.7831, 0.9281, 0.9562], ["O", 0.4857, 0.4937, 0.8949], ["O", 0.9668, 0.0141, 0.7139], ["Sn", 0.394, 0.6157, 0.737], ["O", 0.1285, 0.5231, 0.8013], ["O", 0.3543, 0.1979, 0.6314], ["O", 0.2021, 0.0192, 0.9618], ["O", 0.7418, 0.1035, 0.5355], ["O", 0.2871, 0.7792, 0.4663], ["Hf", 0.1472, 0.4048, 0.7492], ["O", 0.9219, 0.6083, 0.7979], ["O", 0.4791, 0.2588, 0.953], ["Hf", 0.9971, 0.5358, 0.8527]]}, "definitions": "The barrier for holes is the channel's valence edge less the insulator's, and that for electrons is the insulator's conduction edge less the channel's. By our own rule, the glass's valence edge passes over one filled level for every 20 anions, which in oxides usually puts it 0.2 to 0.7 eV under the highest, and with nitrogen can put it further. Its conduction edge passes over up to as many empty levels that are spread over fewer than ten atoms.", "notes_on_the_results": {"why_null": "Most of this design's stacks have no gap, so charge can cross their interfaces and pin the line-up. The mean barriers are left null, as are those of each stack with no gap."}, "run_times": ["r²SCAN and HSE06 on the channel's crystal in our DFT code (8 atoms): 26 s on 16 vCPUs (Intel Xeon).", "melt, quench and vibrations of the glass with PET-MAD, 6 runs (105 atoms): 1,326 to 1,436 s each on 4 vCPUs (Intel Xeon).", "r²SCAN relaxation of the glass in our DFT code, 6 runs (105 atoms): 171 to 917 s each on 16 vCPUs (AMD EPYC, Intel Xeon).", "levels of the glass in our DFT code, once with HSE06 and twice with dielectric-dependent PBE0, 6 runs (105 atoms): 366 to 795 s each on 16 vCPUs (AMD EPYC, Intel Xeon).", "melt and quench of the insulator on the channel with PET-MAD, 10 runs (224 atoms): 489 to 1,281 s each on 16 vCPUs (AMD EPYC, Intel Xeon).", "r²SCAN relaxation of the stack in our DFT code, 10 runs (224 atoms): 305 to 777 s each on 16 vCPUs (AMD EPYC, Intel Xeon)."]}